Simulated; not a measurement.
{"formula": "HgMnO3", "space_group": "P-1", "property": "relaxed structure and formation energy", "method": {"name": "r²SCAN+U (U = 1.7 eV on Mn)", "program": "dft", "known_error": "On oxides and halides with a U in our tests, it missed measured formation enthalpies by 0.03 eV per atom and volumes by 1% on average. Its competing phases and elements may have used any of our builds. Put on one zero, their energies agreed within 0.13 meV per atom in nine of ten, but about one magnetic run in fifty ended in another state."}, "notes": ["A learned potential took the relaxation's first steps, and DFT finished it. No distortion of lower symmetry was looked for, except any that an order of spins or orbitals brings, so the crystal may be unstable against one.", "The values with spin–orbit coupling rest on a further run, with no atom moved and the spins started along c. All the others leave it out.", "The hull is built from a list of measured and predicted phases of these elements, in the same method. Most of those were relaxed by a learned potential and then loosely by DFT, which in a few left the potential's cell as it was.", "The energies of the metals with a U, and of O₂, F₂ and Cl₂, each have a shift that is fitted to measured formation enthalpies.", "A label such as O1 counts that element's sites, in the structure's order.", "The formation energy is relative to solid Hg, Mn's fitted energy and O₂'s fitted energy.", "Its gap is called direct or indirect in the zone of the magnetic cell, which is twice as large as the crystal's primitive cell and folds its bands.", "In our tests on oxides, the gap in r²SCAN with a U missed measured ones by 0.5 eV on average, and was about as often too wide as too narrow.", "r²SCAN+U can choose the wrong magnetic order, or give one to a crystal that really has none."], "values": {"formation_energy_eV_per_atom": -1.253, "energy_above_hull_meV_per_atom": 44, "band_gap_eV": 1.57, "gap_is_direct": false, "least_direct_gap_eV": 1.67, "density_g_per_cm3": 8.42, "volume_Å3_per_atom": 11.98, "magnetic_order": "antiferromagnetic", "kind_of_order_is_decided_in_this_method": true, "net_moment_μB_per_formula_unit": 0.0, "formation_energy_with_spin_orbit_eV_per_atom": -1.251, "band_gap_with_spin_orbit_eV": 1.56, "dimensions_of_bonding": 3, "is_polar": false, "nearest_neighbours_Å": {"Mn–O": 1.88, "Hg–O": 2.15}, "neighbours": {"Hg": "5 O (4 at 2.15 to 2.33 and 1 at 2.74 Å) and 1 Hg at 2.91 Å [1 more O at 2.97 Å]", "Mn": "6 O at 1.88 to 1.94 Å [MnO₆ octahedron, angles 77 to 100°]", "O1": "2 Mn at 1.90 and 1.91 Å (103° apart) and 1 Hg at 2.15 Å", "O2": "2 Mn at 1.88 and 1.90 Å (103° apart) and 2 Hg at 2.29 and 2.74 Å", "O3": "2 Mn at 1.93 and 1.94 Å (101° apart) and 2 Hg at 2.28 and 2.33 Å"}, "shortest_distances_of_other_pairs_Å": {"Mn–Mn": 2.96, "Hg–Mn": 3.27}, "lowest_mixture_of_other_formulas": [{"formula": "Hg2Mn3O8", "space_group": "C2/m", "share_of_atoms": 0.867, "formation_energy_eV_per_atom": -1.423, "structure_is_by_analogy": true}, {"formula": "HgO", "space_group": "Pnma", "share_of_atoms": 0.133, "formation_energy_eV_per_atom": -0.477, "structure_is_from": "the Materials Project"}], "energy_above_that_mixture_meV_per_atom": 44}, "structure": {"cell": {"a": 5.125, "b": 5.136, "c": 5.844, "alpha": 96.1, "beta": 109.5, "gamma": 119.09}, "sites": [["Hg", "2i", 0.2337, 0.1393, 0.3915], ["Mn", "2i", 0.3262, 0.6669, 0.9911], ["O", "2i", 0.1225, 0.6905, 0.2034], ["O", "2i", 0.2741, 0.93, 0.807], ["O", "2i", 0.488, 0.5184, 0.7893]], "relaxed_in": "r²SCAN+U (U = 1.7 eV on Mn)", "before_relaxation": {"source": "a calculated one from the Open Quantum Materials Database", "space_group": "R-3", "cell": {"a": 5.236, "c": 15.213}, "sites": [["Hg", "6c", 0, 0, 0.1283], ["Mn", "6c", 0, 0, 0.338], ["O", "18f", 0.0093, 0.3976, 0.9296]]}}, "notes_on_the_results": {"notes": ["The crystal's relaxation began in space group R-3 with 10 atoms in the primitive cell, and didn't keep that symmetry.", "Through its 5 O, Hg shares edges with 2 Hg and 1 Mn, and corners with 8 Mn. Through its 6 O, Mn shares edges with 1 Hg and 3 Mn, and corners with 8 Hg.", "Another structure of this formula, one built by analogy in space group R-3, lies 2 meV per atom above the crystal, which counts as a tie, and has nearly the same volume.", "Occupations of the d shells' natural orbitals, out of 1 for each spin, with U = 1.7 eV on Mn: Mn, majority 0.99 × 3, 0.50, 0.49 and minority 0.32, 0.31, 0.14, 0.13, 0.11."]}, "run_times": {"relaxation_and_ground_state": ["The learned potential PET-OMat, first guess at the structure, which DFT may not use (10 atoms): 8 s on 4 vCPUs (AMD EPYC).", "r²SCAN+U single point, 6 runs: from 6 s (10 atoms, 4×4×4 k-mesh, light settings) to 19 s (10 atoms, 98 k-points, spin-polarised) on 4 vCPUs, summing to 58 s.", "r²SCAN+U single point, 7 runs (spin-polarised): from 5 s (20 atoms, 32 k-points, light settings) to 20 s (20 atoms, 200 k-points) on 16 vCPUs, summing to 67 s.", "r²SCAN+U relaxation, 5 runs (spin-polarised): from 7 s (10 atoms, 98 k-points, 8 steps) to 27 s (20 atoms, 48 k-points, 12 steps) on 16 vCPUs, summing to 62 s.", "r²SCAN+U single point with band energies, 4 runs (20 atoms, spin-polarised): from 17 s (24 k-points, bands at 13 k-points) to 39 s (200 k-points, bands at 75 k-points) on 16 vCPUs, summing to 1.9 min.", "r²SCAN+U+SOC single point with band energies (20 atoms, 24 k-points, bands at 13 k-points): 41 s on 16 vCPUs (Intel Xeon).", "Together these used 80 vCPU-minutes."]}}